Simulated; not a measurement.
{"formula": "YbP5", "space_group": "P2_1/m", "property": "magnetic moments under pressure", "method": {"name": "r²SCAN, from cells of slightly less and more volume with the shape and atoms relaxed, at 0 K", "program": "dft", "known_error": "In our tests of r²SCAN on three strongly magnetic metals, the net moment's fall with pressure was within 12% of the measured one in two of them, but three times too small in YFe₂, and in 29 crystals whose d ln m/d ln V was 1 or more, another meta-GGA found no magnetic order in half, and typically differed by a factor of two in the rest."}, "notes": ["The values leave out spin–orbit coupling.", "The remaining notes are on the crystal's structure and ground state.", "r²SCAN binds trivalent Yb too weakly, by about 0.6 eV for each Yb atom beyond its usual error, and divalent YbCl₂ by 0.4, in our tests against measurement. It also puts Yb's filled 4f levels too high, which narrows the gap of a compound of divalent Yb or closes it.", "r²SCAN can give a metal moments that are too large, or that the real one lacks, and can choose the wrong order."], "caution": "The crystal's structure or ground state is in some doubt; see the notes after the results.", "values": {"log_moment_slope_with_log_volume": 1.22, "hydrostatic_bulk_modulus_GPa": 45.6}, "structure": {"cell": {"a": 4.922, "b": 9.447, "c": 5.355, "beta": 103.96}, "sites": [["Yb", "2e", 0.0208, 0.25, 0.3636], ["P", "2e", 0.2751, 0.25, 0.9135], ["P", "4f", 0.2969, 0.5428, 0.4032], ["P", "4f", 0.3846, 0.5943, 0.0336]], "relaxed_in": "r²SCAN", "starting_structure": "a calculated one from the Materials Project"}, "ground_state": {"method": "r²SCAN", "program": "dft", "energy_above_hull_meV_per_atom": 13, "magnetic_order": "antiferromagnetic"}, "notes_on_the_results": {"notes": ["With 2% less and more volume (steps of 0.02 in ln V), and the shape and atoms relaxed, in the same magnetic order, the pressure changes by +0.93 and −0.89 GPa, which is a bulk modulus of 45.6 GPa. Each 1% of volume changes a by 0.62%, b by 0.12% and c by 0.18%, and the angles too.", "The integral of the spin density's size, which is 0.09 μB per atom, changes by −2.80% when squeezed and by +2.10% when stretched, so d ln m/d ln V is 1.22.", "The remaining notes are on the crystal's structure and ground state.", "Another structure of this formula, one from the Materials Project in space group P2_1, lies 13 meV per atom below the crystal."]}, "run_times": {"this_property": ["r²SCAN relaxation in a fixed cell, 9 runs (24 atoms, 192 k-points, spin-polarised): from 3.3 min (3 steps) to 6.8 min (7 steps) on 16 vCPUs (AMD EPYC), summing to 41 min."]}}